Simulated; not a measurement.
{"material": "amorphous As₃₆Ge₁₁Se₅₃", "family": "selector and phase-change alloys", "design": {"base": "Se", "second": "Ge", "second_percent": 11, "third": "As", "third_percent": 36, "fourth": null, "fourth_percent": 0}, "nominal_atomic_percent": {"As": 36.0, "Ge": 11.0, "Se": 53.0}, "method": "One cell of this glass, which learned potentials quenched from the melt and DFT then relaxed. One cell's values scatter about the glass's. The melts were cooled under a load, which was chosen to bring six trial glasses near their measured densities. So fast a quench leaves more disorder than a real glass has, and the composition may really crystallise or unmix. VASP then calculated the cells in r²SCAN+rVV10 at one k-point, without spin. A cell counts as relaxed if no force is over 0.15 eV/Å. A learned potential proposes how the ions follow a strain or a field, and directions in which it slides are pinned. That can leave one cell's modulus a fifth too high. The moduli are Voigt's averages, an upper bound. Neighbours are counted within 0.4 Å of the sum of their covalent radii but not across four-membered rings, and their means are over the atoms. The mean bond length averages each kind of bond's median. The formation energy is from the elements' crystals and molecules, whose runs had their own cutoff and k-meshes, with no correction. The electrons' responses are plain r²SCAN's. The spectrum is of independent electrons on a finer mesh, with the empty bands raised by HSE06's shift. Tauc's line is fitted where α is 100,000 to 400,000 per cm. The index is at 1550 nm, from that spectrum alone. The index leaves out the defects' absorption, below the Tauc gap or under 0.25 eV in r²SCAN. A nearly gapless cell's index can be a fifth from the others'.", "check_against_measurements": {"summary": "Against measurements on chalcogenide films and glasses, this method's mean error, and its root-mean-square error in a change, were: density 3% low and 4% (32 cases, and 1 with no value); Young's modulus 14% low and 20% (32 cases); index 7% high and 11% (18 cases); dielectric constant κ 4% high and 24% (8 cases, and 2 with no value); Tauc gap 22% low and 29% (27 cases). Over amorphous materials of all sorts, they were 1% high and 2% for 50 bond lengths, and 1% high and 13% for 53 coordination numbers. Between like materials the Tauc gap did no better than predicting no change. There were too few cases to judge dielectric constant κ. No formation energy or thermal conductivity was compared.", "properties": {"density": {"bar": "met", "least_change_taken_as_resolved": "10%"}, "Young's modulus": {"bar": "missed, with an error in a change of 20%, against a bar of 13% and 44% for predicting no change", "least_change_taken_as_resolved": "22%"}, "refractive index": {"bar": "missed, with an error in a change of 11%, against a bar of 3.5% and 22% for predicting no change", "least_change_taken_as_resolved": "13%"}, "mean bond length": {"bar": "missed, with an error in a change of 2.7% among films, against a bar of 2% and 22% for predicting no change", "least_change_taken_as_resolved": "4%"}, "mean coordination number": {"bar": "missed, with an error in a change of 13% (15% among films), against a bar of 10% and 69% for predicting no change", "least_change_taken_as_resolved": "17%"}}, "failed": {"Tauc gap, between like materials": "an error in a change of 29%, against a bar of 9% and 24% for predicting no change"}}, "atoms_in_the_cell": {"As": 36, "Ge": 11, "Se": 53}, "density_g_per_cm3": 4.35, "youngs_modulus_gpa": 17.76, "mean_coordination": 2.6, "mean_bond_length_angstrom": 2.421, "formation_energy_ev_per_atom": -0.087, "static_dielectric_constant": 10.285, "refractive_index": 2.771, "tauc_gap_ev": 1.644, "bulk_modulus_gpa": 13.012, "shear_modulus_gpa": 6.978, "electronic_dielectric_constant": 7.313, "hse06_gap_between_levels_at_gamma_ev": 1.775, "failures": [], "structure_from_the_learned_potential": {"cubic_cell_side_angstrom": 14.306, "positions_angstrom": {"As": [[14.08, 0.699, 8.771], [4.542, 8.039, 3.643], [3.144, 6.961, 7.911], [12.403, 4.967, 6.238], [10.444, 3.815, 11.212], [12.094, 13.906, 3.607], [11.424, 5.338, 12.863], [6.465, 12.431, 6.721], [7.851, 1.135, 5.95], [2.129, 5.065, 9.181], [0.307, 9.929, 13.734], [0.434, 14.286, 12.394], [1.596, 0.886, 7.041], [9.41, 12.517, 11.288], [4.172, 9.654, 12.732], [8.758, 8.92, 5.329], [12.81, 10.97, 2.367], [9.105, 3.918, 7.466], [3.687, 11.53, 4.376], [6.807, 11.563, 3.478], [9.816, 4.413, 1.163], [10.55, 5.688, 9.597], [0.821, 11.825, 2.396], [0.406, 13.074, 10.191], [12.758, 2.323, 14.142], [9.996, 5.491, 5.762], [8.094, 4.006, 12.017], [4.47, 1.937, 13.41], [7.959, 7.568, 3.392], [5.61, 4.433, 9.576], [9.535, 10.226, 12.267], [14.05, 4.604, 2.682], [10.169, 1.789, 6.805], [9.367, 11.85, 3.635], [7.436, 10.499, 13.58], [14.034, 14.017, 1.93]], "Ge": [[8.475, 11.248, 9.33], [5.049, 12.616, 0.13], [3.253, 0.901, 10.28], [3.509, 4.447, 2.701], [14.142, 2.59, 4.127], [11.139, 13.216, 8.444], [10.846, 9.05, 4.122], [6.276, 3.297, 1.851], [13.289, 8.538, 2.032], [0.72, 6.304, 4.203], [1.75, 8.102, 11.116]], "Se": [[8.958, 9.105, 10.225], [6.228, 12.231, 12.384], [13.236, 7.94, 14.079], [9.284, 7.381, 7.062], [11.647, 12.154, 10.491], [10.084, 13.712, 2.252], [12.477, 0.774, 12.318], [4.29, 9.469, 5.537], [1.612, 4.335, 1.282], [10.302, 2.382, 14.222], [5.384, 1.223, 11.294], [2.996, 5.65, 4.726], [10.156, 0.982, 9.049], [7.257, 5.816, 10.686], [3.853, 10.64, 0.66], [1.312, 11.773, 4.747], [8.345, 3.61, 2.934], [6.268, 8.523, 12.917], [3.72, 4.91, 10.97], [9.856, 10.046, 2.136], [13.047, 13.54, 7.117], [11.683, 7.084, 3.061], [6.158, 6.549, 4.619], [6.178, 11.123, 8.723], [12.344, 4.386, 8.556], [8.252, 5.478, 13.952], [5.361, 6.114, 7.847], [4.641, 2.462, 3.368], [6.892, 0.159, 7.896], [3.366, 14.259, 14.249], [1.538, 1.999, 11.496], [3.461, 1.932, 8.16], [2.795, 12.902, 10.079], [4.148, 12.959, 6.234], [0.268, 9.936, 11.341], [11.877, 2.009, 3.707], [0.446, 6.313, 10.309], [13.583, 4.261, 12.935], [0.584, 2.979, 6.366], [13.888, 6.881, 6.226], [2.844, 7.705, 13.204], [6.524, 9.297, 2.394], [12.57, 10.353, 4.934], [6.678, 1.76, 0.09], [12.996, 11.619, 14.044], [1.253, 0.904, 3.345], [5.123, 5.261, 1.139], [11.639, 7.102, 11.268], [6.692, 13.212, 1.766], [3.303, 8.788, 9.476], [7.046, 3.387, 6.291], [1.184, 8.198, 2.893], [9.69, 11.724, 7.311]]}}, "structure_relaxed_by_dft": {"cubic_cell_side_angstrom": 14.313, "positions_angstrom": {"As": [[14.096, 0.744, 8.738], [4.596, 8.05, 3.607], [3.137, 7.022, 7.908], [12.44, 4.933, 6.223], [10.463, 3.787, 11.199], [12.044, 13.893, 3.516], [11.39, 5.317, 12.905], [6.44, 12.461, 6.702], [7.811, 1.157, 5.949], [2.083, 5.104, 9.15], [0.248, 9.952, 13.746], [0.43, 14.269, 12.358], [1.603, 0.897, 7.018], [9.427, 12.51, 11.269], [4.178, 9.688, 12.799], [8.78, 8.953, 5.387], [12.802, 10.978, 2.377], [9.166, 3.916, 7.473], [3.686, 11.581, 4.35], [6.764, 11.562, 3.465], [9.84, 4.418, 1.139], [10.576, 5.676, 9.591], [0.809, 11.839, 2.339], [0.41, 13.102, 10.14], [12.752, 2.274, 14.155], [10.037, 5.511, 5.765], [8.106, 3.952, 12.024], [4.487, 1.943, 13.426], [8.032, 7.661, 3.386], [5.546, 4.376, 9.555], [9.574, 10.207, 12.236], [14.033, 4.625, 2.711], [10.193, 1.755, 6.764], [9.333, 11.91, 3.655], [7.471, 10.522, 13.595], [13.999, 14.033, 1.857]], "Ge": [[8.511, 11.231, 9.299], [5.015, 12.652, 0.185], [3.266, 0.925, 10.294], [3.508, 4.41, 2.708], [14.11, 2.585, 4.112], [11.184, 13.215, 8.411], [10.929, 9.076, 4.282], [6.304, 3.292, 1.886], [13.281, 8.538, 2.063], [0.769, 6.295, 4.194], [1.75, 8.138, 11.124]], "Se": [[8.958, 9.08, 10.2], [6.209, 12.269, 12.46], [13.252, 7.905, 14.116], [9.246, 7.35, 7.097], [11.699, 12.189, 10.481], [10.007, 13.707, 2.168], [12.488, 0.787, 12.26], [4.294, 9.499, 5.491], [1.604, 4.282, 1.302], [10.287, 2.39, 14.194], [5.404, 1.185, 11.324], [3.048, 5.668, 4.711], [10.186, 0.973, 9.026], [7.204, 5.726, 10.692], [3.855, 10.655, 0.736], [1.31, 11.81, 4.685], [8.376, 3.647, 2.948], [6.276, 8.548, 12.911], [3.659, 4.898, 10.939], [9.88, 10.026, 2.268], [13.108, 13.525, 7.099], [11.696, 7.1, 3.126], [6.212, 6.594, 4.596], [6.215, 11.095, 8.682], [12.353, 4.345, 8.541], [8.242, 5.468, 13.945], [5.314, 6.096, 7.833], [4.678, 2.451, 3.415], [6.92, 0.143, 7.915], [3.35, 14.307, 14.31], [1.553, 2.004, 11.548], [3.46, 1.951, 8.157], [2.806, 12.932, 10.086], [4.114, 12.973, 6.256], [0.235, 9.955, 11.351], [11.831, 2.007, 3.709], [0.438, 6.334, 10.348], [13.577, 4.271, 13.069], [0.662, 3.021, 6.303], [13.953, 6.818, 6.24], [2.84, 7.735, 13.223], [6.546, 9.315, 2.327], [12.679, 10.338, 5.032], [6.712, 1.773, 0.094], [12.888, 11.6, 14.106], [1.189, 0.861, 3.369], [5.125, 5.235, 1.151], [11.59, 7.086, 11.314], [6.702, 13.253, 1.782], [3.311, 8.837, 9.488], [7.061, 3.407, 6.336], [1.179, 8.217, 2.903], [9.727, 11.71, 7.28]]}}, "run_times": ["melt and quench on a learned NEP in LAMMPS, and an anneal on PET-MAD-S 1.6, 6 runs (100 atoms): 1,006 to 1,145 s each on 4 vCPUs (AMD EPYC).", "r²SCAN+rVV10 relaxation in VASP, 6 runs (100 atoms): 427 to 1,272 s each on 16 vCPUs (AMD EPYC, Intel Xeon).", "r²SCAN response to a field in VASP, 4 runs (100 atoms): 1,973 to 3,527 s each on 16 vCPUs (AMD EPYC).", "r²SCAN+rVV10 force constants in VASP, 4 runs (100 atoms): 603 to 709 s each on 16 vCPUs (AMD EPYC, Intel Xeon).", "r²SCAN+rVV10 elastic constants in VASP, 6 runs (100 atoms): 716 to 1,679 s each on 16 vCPUs (AMD EPYC, Intel Xeon).", "HSE06 levels in VASP, 4 runs (100 atoms): 214 to 267 s each on 16 vCPUs (AMD EPYC, Intel Xeon).", "r²SCAN optical spectrum in VASP, 4 runs (100 atoms): 646 to 1,584 s each on 16 vCPUs (AMD EPYC, Intel Xeon)."]}